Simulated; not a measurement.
{"formula": "La2GaSn", "space_group": "Amm2", "property": "orbital make-up of the electronic states", "method": {"name": "r²SCAN, with Löwdin's projections of the states", "program": "our DFT code", "known_error": "In our tests on 61 crystals, our DFT code and VASP agreed within 0.05 eV on a centre and 1 point on a share nine times in ten, but another choice of orbitals often changes a share by 10 to 60% of itself, and typically moves a centre by 0.1 eV, or by 0.3 for an early metal's d and 0.7 for a metal's p."}, "notes": ["Our DFT code projects the states on free atoms' orbitals, made orthogonal by Löwdin's method, and our own script averages over energy, so counts and shares are approximate.", "A shell's centre is the mean energy of the middle 80% of its filled states, over all its element's atoms, and its marks are the means around their 10% and 90% points. Its count includes its share of the bonds, so a formally empty shell has one too.", "Energies are from the Fermi level, and states are counted down to −12 eV, or −17 for La 5d, Ga 4s, Ga 4p, Sn 5s and Sn 5p. A shell may have gaps between its marks, so its centre is a mean and needn't be a level. Weight in a distant band can pull a mark far out, and the centre too.", "Densities of states are of both spins, and are converged to about 5%, except beside narrow peaks and in dips. Those at the Fermi level are averaged over about 0.1 eV, so beside a steep edge they take in its tail.", "The rest of the states lies in shells that aren't named, such as most elements' outer s, or in no orbital, as between the atoms. Most metals' empty p shells aren't projected on, so their neighbours' counts and shares take in part of that weight.", "The d shell of La is wide enough to take in part of the neighbours' states, so its weight in the filled states and at the Fermi level can be too high.", "The f shell of La is empty in the free atom, so its count is mixed in from other states, and its weight in the filled states and at the Fermi level depends much on the projection.", "These states are calculated without spin–orbit coupling, which would split Sn 5p.", "The remaining notes are on the crystal's structure and ground state.", "r²SCAN can give a metal moments that are too large, or that the real one lacks, and can choose the wrong order."], "caution": "The crystal's structure or ground state is in some doubt; see the notes after the results.", "values": {"filled_shells": {"La 5d": {"electrons_per_atom": 2.1, "centre_eV": -1.53, "lower_mark_eV": -5.5, "upper_mark_eV": -0.3}, "La 4f": {"electrons_per_atom": 0.1, "centre_eV": -1.23, "lower_mark_eV": -3.9, "upper_mark_eV": -0.2}, "Ga 4s": {"electrons_per_atom": 1.2, "centre_eV": -5.87, "lower_mark_eV": -8.2, "upper_mark_eV": -3.2}, "Ga 4p": {"electrons_per_atom": 2.2, "centre_eV": -1.62, "lower_mark_eV": -5.2, "upper_mark_eV": -0.5}, "Sn 5s": {"electrons_per_atom": 1.3, "centre_eV": -7.29, "lower_mark_eV": -8.4, "upper_mark_eV": -4.6}, "Sn 5p": {"electrons_per_atom": 2.8, "centre_eV": -1.99, "lower_mark_eV": -4.7, "upper_mark_eV": -0.9}}, "states_at_the_fermi_level_per_eV_per_atom": 0.45, "mean_states_per_eV_per_atom_in_ranges_from_the_fermi_level": {"−1.5 to 0 eV": 0.84, "−0.3 to 0 eV": 0.52, "0 to 0.3 eV": 0.55, "0 to 1.5 eV": 0.77}, "shares_at_the_fermi_level_percent": {"La 5d": 73, "Ga 4p": 10, "Sn 5p": 6, "La 4f": 5, "Ga 4s": 1, "Sn 5s": 1, "the rest": 5}, "states_at_the_fermi_level_per_eV_per_atom_of_its_element": {"La 5d": 0.65, "La 4f": 0.047, "Ga 4s": 0.01, "Ga 4p": 0.19, "Sn 5s": 0.009, "Sn 5p": 0.099}}, "structure": {"cell": {"a": 4.358, "b": 4.716, "c": 11.815}, "sites": [["La", "2a", 0, 0, 0], ["La", "2b", 0.5, 0, 0.2829], ["Ga", "2a", 0, 0, 0.7219], ["Sn", "2b", 0.5, 0, 0.5725]], "relaxed_in": "r²SCAN", "starting_structure": "a calculated one, made by putting other elements into a structure from the Materials Project or the Crystallography Open Database and relaxing it with the learned potential PET-OMat"}, "ground_state": {"method": "r²SCAN", "program": "our DFT code", "energy_above_hull_meV_per_atom": 29, "magnetic_order": "ferromagnetic", "kind_of_order_is_decided_in_this_method": false}, "notes_on_the_results": {"notes": ["Within 1.5 eV of the Fermi level the density of states, per eV and atom and averaged over about 0.1 eV, is highest (1.47) at the upper end of that range. Within 1.5 eV of the Fermi level it is lowest (0.44) at −0.05 eV.", "The remaining notes are on the crystal's structure and ground state.", "The magnetic order is undecided, since the lowest states are too close to rank with confidence."]}, "run_times": {"this_property": ["Our DFT code, r²SCAN single point with density of states (4 atoms, 8×8×8 k-mesh, 15×15×15 k-mesh for the density of states, spin-polarised): 54 s on 16 vCPUs (AMD EPYC)."]}}